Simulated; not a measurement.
{"formula": "MgSnGeO5", "space_group": "C2/c", "property": "band gap", "method": {"name": "HSE06, without phonons or spin–orbit coupling, but for the values that name the coupling", "program": "dft", "known_error": "In our tests on 31 oxides and halides of Zn, Cd, Ga, In, Ge, Sn or Sb, HSE06's gap was nearly always narrower than the measured one, by 0.55 eV on average."}, "notes": ["The change that spin–orbit coupling makes to the gap is from HSE06 made self-consistent with it."], "values": {"band_gap_eV": 3.97, "gap_type": "direct", "valence_top_at": "Γ", "conduction_bottom_at": "Γ", "least_direct_gap_eV": 3.97, "band_gap_with_spin_orbit_eV": 3.97, "least_direct_gap_with_spin_orbit_eV": 3.97}, "structure": {"cell": {"a": 6.518, "b": 8.742, "c": 7.263, "beta": 113.24}, "sites": [["Mg", "4e", 0, 0.3329, 0.25], ["Sn", "4a", 0, 0, 0], ["Ge", "4e", 0, 0.6787, 0.25], ["O", "4e", 0, 0.1021, 0.25], ["O", "8f", 0.1407, 0.2026, 0.644], ["O", "8f", 0.1679, 0.4517, 0.9278]], "relaxed_in": "r²SCAN", "starting_structure": "a calculated one from the Alexandria database"}, "ground_state": {"method": "r²SCAN", "program": "dft", "energy_above_hull_meV_per_atom": 105, "band_gap_eV": 2.88, "band_gap_with_spin_orbit_eV": 2.88, "magnetic_order": "none"}, "run_times": {"this_property": ["HSE06 single point with band energies (16 atoms, 48 k-points, bands at 3 k-points): 20 s on 16 vCPUs (AMD EPYC).", "HSE06 single point (16 atoms, 3×3×3 k-mesh): 9 s on 16 vCPUs (AMD EPYC).", "HSE06+SOC single point (16 atoms, 3×3×3 k-mesh): 60 s on 16 vCPUs (AMD EPYC).", "Together these used 24 vCPU-minutes."]}}